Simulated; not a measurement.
{"material": "amorphous Ta₂O₅", "defect": "Lu in place of Ta", "method": "These results are calculated by density functional theory, in the hybrid HSE06 unless a key names another functional. The film is modelled by 6 periodic cells, with no surface, which were chosen from 8 for a low energy and a wide gap. First the learned potential PET-MAD-S 1.6 quenched them from the melt at about 70 K/ps, with springs to keep hot anions from pairing. r²SCAN then aged each by keeping whichever of over 100 local disturbances lowered it, and r²SCAN+rVV10 relaxed it to zero stress. Plain r²SCAN then relaxed its atoms once more. Each site is a random Ta atom of a cell. The film only relaxes about the defect, and isn't melted or annealed with it, so an impurity that was there during growth may be bonded otherwise. Our plane-wave PAW DFT code relaxed each charge at fixed volume and spin, first in r²SCAN (500 eV) from distorted starts and from the neighbouring charges' structures, and then in HSE06 (450 eV) from the best of those, and at some sites also from the bond that two holes make in the cell with nothing added, at Γ. Spin–orbit coupling and zero-point motion are left out. Charged cells have Kumagai and Oba's correction, and vertical levels that of Gake et al., both in our own code, with the film's dielectric constants from perturbation theory in r²SCAN, at Γ in one to three of its cells. A carrier that is trapped away from the defect gets a point charge of its own, even in a neutral cell. Where such a neutral has one pair and no spin, the defect's point charge is shifted by the dipole of the ions' moves. With a distant carrier the correction is rough, and can be off by more than the error stated below.", "known_error": "In our tests, mostly on vacancies, H and main-group guests in oxides and nitrides, a site's thermodynamic level in HSE06 moved by 0.05 eV in VASP at the same structures (root mean square), by 0.2 in a cell four times as large, and by 0.2 with 60% more starts, which moved a mean of six sites by 0.1. Most hardly moved, and a few by 1 eV or more. Those starts moved HSE06's vertical levels by 0.4 eV, and formation energies in both HSE06 and r²SCAN by 0.2, apart from two sites in Si₃N₄. Where we compared them, HSE06's gaps of such cells lay from about 1.5 eV under measured ones (SiO₂ and AlN) to about 1 over (Nb₂O₅), so whether a level near an edge is in a real film's gap isn't settled.", "check_against_measurements": "In HSE06, eleven vertical levels in amorphous oxides were 0.9 eV from measured absorption, photoemission and detrapping energies (root mean square), which misses our bar of 0.6, though an absorption also has the attraction that these leave out. The error in a change was 1.2 eV, against 2.1 for predicting none. HSE06's thermodynamic levels in two silicate glasses failed against redox potentials in melts: under 80% of pairs were in order, and changes were worse than predicting none. A melt compensates each charge and these cells don't, and the errors follow the defect's charge, by about 1 eV for each unit.", "definitions": "A level is the Fermi level at which two relaxed charges are equal in energy, whatever barrier lies between them. A vertical level keeps the atoms of its first charge, and has no attraction between electron and hole. Each method's edges are its own highest filled and lowest empty levels of the same cell with nothing added. They can be tail states, and they and the film's own traps can lie on the miscoordinated atoms that a fast quench leaves. U is the level at which a charge gains an electron less that at which it loses one. It is given only at sites where every carrier is on or beside the defect, and the spin on the Lu changes in both steps with no bond between anions made or broken, so its mean needn't be the difference of the mean levels. A carrier counts as spread if under about half of it lies in a sphere of 15 atoms' volume. So small a cell can't hold a shallow, hydrogen-like state. A state with no unpaired electron is spin-restricted. Each method has its own state of each charge, which is the lowest that it found before any correction, except that one with a spread carrier has to be 0.7 eV lower to count, and one with a carrier trapped elsewhere 0.5 eV. Charges that weren't tried can be lower, as the film itself can trap further carriers. A bond is any contact within 0.45 Å of the covalent radii's sum that no third atom bridges at over 80°. But two cations, or two anions, that have two N or O neighbours in common count as bonded only if they share a filled orbital near the gap. Formation energies have the Fermi level at the method's own valence edge, and exchange atoms with hcp Lu and bcc Ta. They leave out what the glass itself gained, where undoing the defect shows a gain. If the Lu held all the change, its formal valence would be the charge plus 5. An atom's spin or share is that in its Voronoi cell. Where a state lists contacts between the film's cations, two that have an N or O neighbour in common appear only if they share a filled orbital near the gap. A real bond can be missing from that list.", "charges_tried": ["0", "−1", "−2"], "site": "4 of 6", "place_angstrom": [9.17, 4.08, 8.09], "bonds_of_the_Ta_that_was_there_in_r2scan": "O at 1.80, O at 1.93, O at 1.94, O at 1.96, O at 1.98 Å", "the_host_cells_atoms_by_number_of_bonds_in_r2scan": {"O": {"2": 60, "3": 15}, "Ta": {"4": 1, "5": 14, "6": 14, "7": 1}}, "structure_before_relaxing_made_from_the_r2scan_host": {"lattice_angstrom": [[11.385, -0.149, 0.019], [-0.15, 11.592, -0.033], [0.018, -0.032, 11.585]], "positions_angstrom": {"O1": [10.08, 2.67, 7.03], "O2": [6.6, 0.81, 3.03], "O3": [1.36, 6.99, 7.25], "O4": [3.78, 0.42, 7.86], "O5": [0.48, 7.33, 9.8], "O6": [8.26, 4.22, 11.68], "O7": [0.49, 2.14, 9.58], "O8": [6.89, 9.37, 9.47], "O9": [7.6, 3.61, 7.08], "O10": [2.51, 10.36, 0.51], "O11": [4.69, 9.65, 7.81], "O12": [7.02, 8.35, 1.96], "O13": [11.04, 9.82, 5.12], "O14": [7.84, -1.3, 3.63], "O15": [6.18, 9.3, 5.57], "O16": [6.3, 3.47, 1.63], "O17": [4.39, 12.11, 4.33], "O18": [3.3, 6.65, 11.03], "O19": [7.62, 5.57, 5.23], "O20": [2.9, 8.93, 9.8], "O21": [3.16, 3.26, 3.51], "O22": [10.96, 4.2, 2.57], "O23": [5.86, 11.61, 6.14], "O24": [5.0, 9.76, 3.15], "O25": [5.49, 5.91, 6.39], "O26": [0.71, 3.21, 4.6], "O27": [2.99, 5.38, 8.45], "O28": [10.39, 6.23, 0.28], "O29": [1.05, 8.03, 0.74], "O30": [7.23, 1.32, 10.94], "O31": [9.91, 0.61, 10.91], "O32": [1.83, 5.92, 3.08], "O33": [3.13, 7.97, 2.15], "O34": [2.7, 1.44, 5.53], "O35": [10.83, 11.57, 8.2], "O36": [8.93, 3.02, 9.53], "O37": [5.44, 6.15, 1.56], "O38": [9.92, 4.56, 5.12], "O39": [10.57, 9.06, 7.38], "O40": [4.81, 8.71, 12.05], "O41": [4.74, -0.13, -0.85], "O42": [8.76, 2.34, 4.22], "O43": [1.4, 4.73, 10.34], "O44": [5.26, 4.44, 10.68], "O45": [5.44, 7.28, 4.06], "O46": [7.19, 8.03, 7.38], "O47": [10.53, 6.99, 5.65], "O48": [8.61, 5.39, 2.57], "O49": [8.7, 2.24, 1.59], "O50": [7.46, 10.57, 0.38], "O51": [10.63, 3.26, 0.09], "O52": [1.69, 3.47, 1.33], "O53": [5.51, 6.9, 9.08], "O54": [4.97, 2.94, 6.67], "O55": [10.93, 4.89, 8.23], "O56": [8.29, 5.77, 8.56], "O57": [1.56, 8.15, 4.63], "O58": [6.59, 11.63, 8.61], "O59": [1.82, 9.71, 7.11], "O60": [1.99, 11.42, 9.68], "O61": [3.05, 2.33, 10.8], "O62": [9.18, 7.98, 10.01], "O63": [1.12, 0.97, 0.16], "O64": [9.67, 8.7, 1.1], "O65": [7.14, 6.5, 11.04], "O66": [0.72, 9.73, 2.76], "O67": [3.63, 1.03, 1.75], "O68": [6.24, 3.42, 4.28], "O69": [1.26, 0.86, 3.19], "O70": [10.63, 0.6, 5.22], "O71": [8.32, 10.63, 6.8], "O72": [10.82, 6.96, 3.08], "O73": [11.19, 9.85, 10.6], "O74": [8.25, 7.74, 4.51], "O75": [9.77, 11.05, 2.4], "Ta76": [10.14, 10.75, 6.67], "Ta77": [4.39, 1.2, 6.33], "Ta78": [6.02, 10.81, 4.24], "Ta79": [3.07, 0.58, 0.01], "Ta80": [1.41, 4.15, 3.03], "Ta81": [7.3, 2.46, 2.95], "Ta82": [11.18, 10.98, 3.55], "Ta83": [1.27, 3.03, 11.06], "Ta84": [6.26, 4.25, 5.96], "Ta85": [4.24, 5.78, 9.75], "Ta86": [8.92, 2.14, 11.29], "Ta87": [6.42, 4.98, 0.48], "Ta88": [9.8, 4.78, 1.17], "Ta89": [3.02, 1.44, 3.56], "Ta90": [6.43, 11.18, 10.41], "Ta91": [1.08, 5.91, 8.8], "Ta92": [5.16, 7.96, 2.25], "Ta93": [10.33, 2.7, 5.2], "Ta94": [8.29, 9.75, 1.81], "Ta95": [1.19, 7.81, 2.8], "Ta96": [0.49, 8.29, 6.22], "Ta97": [10.72, 8.1, 11.14], "Ta98": [2.96, 10.22, 8.42], "Ta99": [6.54, 9.98, 7.49], "Ta100": [7.51, 7.32, 9.38], "Ta101": [2.94, 8.55, 11.71], "Ta102": [0.22, 0.26, 10.04], "Ta103": [6.63, 7.31, 5.51], "Ta104": [9.4, 6.22, 4.26], "Lu105": [9.17, 4.08, 8.09]}}, "gap_in_hse06_ev": 5.05, "gap_in_r2scan_ev": 3.94, "levels": [{"charges": "0/−1", "above_valence_edge_in_hse06_ev": 2.19, "below_conduction_edge_in_hse06_ev": 2.86, "above_valence_edge_in_r2scan_ev": 1.2, "notes_on_hse06": ["Here a carrier lies mainly on the film's atoms beyond the defect's first neighbours at charge 0, in a trap that the film has anyway or that the defect made."]}, {"charges": "−1/−2", "above_valence_edge_in_hse06_ev": 1.03, "below_conduction_edge_in_hse06_ev": 4.02, "above_valence_edge_in_r2scan_ev": 0.37, "notes_on_hse06": ["Here the spin changes on the atoms beside the Lu, and hardly on the Lu itself."]}, {"charges": "0/−2", "above_valence_edge_in_hse06_ev": 1.61, "below_conduction_edge_in_hse06_ev": 3.44, "above_valence_edge_in_r2scan_ev": 0.79, "notes_on_hse06": ["Here a carrier lies mainly on the film's atoms beyond the defect's first neighbours at charge 0, in a trap that the film has anyway or that the defect made."]}], "vertical_levels": [{"from_charge": "−1", "to_charge": "−2", "above_valence_edge_in_hse06_ev": 2.77, "below_conduction_edge_in_hse06_ev": 2.28}], "states_in_hse06": [{"charge": "0", "unpaired_electrons": 0, "carriers": "some trapped elsewhere in the film", "lowest_of_the_charges_tried_at_fermi_levels": "below 1.61 eV", "formation_energy_in_r2scan_ev": 2.4, "correction_included_in_hse06_ev": 0.12, "bonds_of_the_added_Lu": "O at 2.08, O at 2.14, O at 2.15, O at 2.18, O at 2.21, O at 2.52 Å", "new_bonds_between_anions": ["O47–O72 at 1.45 Å"], "trapped_pairs": [{"what": "two holes, in a new bond", "mainly_on": [{"atom": "O47", "from_the_added_atom_angstrom": 4.4, "bonds": "O at 1.45, Ta at 2.07, Ta at 2.20 Å"}, {"atom": "O72", "from_the_added_atom_angstrom": 5.6, "bonds": "O at 1.45, Ta at 2.17, Ta at 2.23 Å"}]}], "other_minima": [{"uncorrected_energy_over_this_in_hse06_ev": 0.39, "unpaired_electrons": 0}, {"uncorrected_energy_over_this_in_hse06_ev": 0.51, "unpaired_electrons": 0}, {"uncorrected_energy_over_this_in_hse06_ev": 1.12, "unpaired_electrons": 2}, {"uncorrected_energy_over_this_in_hse06_ev": 1.46, "unpaired_electrons": 2, "carriers": "on or beside the defect"}, {"uncorrected_energy_over_this_in_hse06_ev": 1.62, "unpaired_electrons": 2}], "unpaired_electrons_tried_in_either_method": [0, 2], "starts": {"HSE06": 6, "r²SCAN": 20}, "largest_force_ev_per_angstrom": 0.027, "relaxed_positions_of_atoms_that_moved_over_0.15_angstrom": {"O1": [9.96, 2.3, 6.96], "O2": [6.76, 0.74, 2.89], "O3": [1.13, 6.96, 7.17], "O5": [0.39, 7.23, 9.85], "O6": [8.2, 4.35, 11.62], "O9": [7.22, 3.57, 7.04], "O13": [11.2, 9.87, 5.09], "O17": [4.53, 12.26, 4.22], "O19": [7.4, 5.5, 5.07], "O22": [10.82, 4.36, 2.78], "O28": [10.38, 6.2, 0.47], "O30": [7.21, 1.26, 11.13], "O34": [2.64, 1.12, 5.4], "O35": [10.96, 11.37, 8.2], "O36": [8.81, 2.86, 9.55], "O38": [9.72, 4.53, 5.5], "O39": [10.54, 8.93, 7.13], "O47": [10.96, 6.84, 4.95], "O49": [8.76, 2.59, 1.6], "O52": [1.5, 3.46, 1.42], "O54": [4.61, 2.97, 6.47], "O55": [11.15, 4.68, 8.21], "O56": [8.19, 5.98, 8.53], "O57": [1.83, 8.29, 4.63], "O62": [9.14, 7.99, 10.16], "O65": [7.0, 6.56, 11.06], "O72": [10.79, 7.2, 3.55], "O74": [8.4, 7.61, 4.88], "Ta84": [6.04, 4.21, 5.9], "Ta92": [5.34, 7.94, 2.25], "Ta95": [1.45, 7.88, 2.81], "Ta96": [0.71, 8.41, 6.17], "Ta104": [9.19, 5.96, 4.33], "Lu105": [9.11, 4.1, 7.91]}}, {"charge": "−1", "unpaired_electrons": 1, "carriers": "on or beside the defect", "formation_energy_in_r2scan_ev": 3.61, "correction_included_in_hse06_ev": 0.03, "bonds_of_the_added_Lu": "O at 2.07, O at 2.13, O at 2.15, O at 2.17, O at 2.20, O at 2.69 Å", "atoms_with_most_spin": [{"atom": "O38", "spin": 0.82, "from_the_added_atom_angstrom": 2.7, "bonds": "Ta at 2.09, Ta at 2.17, Lu at 2.69 Å"}], "other_minima": [{"uncorrected_energy_over_this_in_hse06_ev": -0.07, "unpaired_electrons": 1, "carriers": "some trapped elsewhere in the film"}, {"uncorrected_energy_over_this_in_hse06_ev": 0.08, "unpaired_electrons": 1, "carriers": "some trapped elsewhere in the film"}], "unpaired_electrons_tried_in_either_method": [1], "starts": {"HSE06": 5, "r²SCAN": 11}, "largest_force_ev_per_angstrom": 0.014, "relaxed_positions_of_atoms_that_moved_over_0.15_angstrom": {"O1": [10.11, 2.42, 6.97], "O2": [6.75, 0.89, 3.05], "O3": [1.49, 7.09, 7.35], "O5": [0.34, 7.21, 9.83], "O9": [7.33, 3.59, 7.09], "O34": [2.64, 1.21, 5.44], "O35": [10.89, 11.43, 8.22], "O38": [9.82, 4.52, 5.33], "O39": [10.52, 8.92, 7.33], "O42": [8.81, 2.5, 4.27], "O47": [10.65, 6.78, 5.69], "O49": [8.78, 2.57, 1.61], "O54": [4.74, 3.0, 6.46], "O55": [11.25, 4.8, 8.07], "O56": [8.2, 6.0, 8.54], "O62": [9.1, 8.03, 10.13], "O65": [6.98, 6.56, 11.04], "Ta93": [10.42, 2.44, 5.23], "Lu105": [9.2, 4.18, 7.92]}}, {"charge": "−2", "unpaired_electrons": 0, "lowest_of_the_charges_tried_at_fermi_levels": "above 1.61 eV", "formation_energy_in_r2scan_ev": 3.98, "correction_included_in_hse06_ev": 0.17, "bonds_of_the_added_Lu": "O at 2.10, O at 2.15, O at 2.16, O at 2.18, O at 2.20, O at 2.57 Å", "unpaired_electrons_tried_in_either_method": [0], "starts": {"HSE06": 2, "r²SCAN": 8}, "largest_force_ev_per_angstrom": 0.028, "relaxed_positions_of_atoms_that_moved_over_0.15_angstrom": {"O1": [10.01, 2.36, 6.93], "O2": [6.71, 0.81, 2.92], "O3": [1.45, 7.15, 7.4], "O5": [0.32, 7.21, 9.87], "O6": [8.21, 4.37, 11.63], "O9": [7.24, 3.6, 7.17], "O17": [4.5, 12.25, 4.24], "O28": [10.31, 6.2, 0.45], "O34": [2.64, 1.15, 5.43], "O38": [9.82, 4.49, 5.34], "O47": [10.6, 6.9, 5.76], "O48": [8.64, 5.35, 2.73], "O49": [8.76, 2.59, 1.56], "O54": [4.69, 3.0, 6.43], "O55": [11.26, 4.78, 8.09], "O56": [8.23, 6.01, 8.54], "O62": [9.1, 8.04, 10.16], "O65": [6.96, 6.58, 11.03], "O68": [6.39, 3.44, 4.27], "Ta86": [8.94, 2.25, 11.12], "Lu105": [9.21, 4.2, 7.81]}}]}